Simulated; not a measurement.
{"formula": "MgAlON", "space_group": "Pca2_1", "property": "band gap under pressure", "method": {"name": "r²SCAN, from cells of slightly less and more volume with the shape and atoms relaxed, at 0 K", "program": "dft", "known_error": "In our tests of r²SCAN on nine mostly stiff crystals without moments, the gap's dE/d ln V was on average 1.0 eV from the measured one and its dE/dP 7 meV per GPa, though a soft crystal's error per GPa can be many times that."}, "notes": ["The remaining notes are on the crystal's structure and ground state.", "The gap in r²SCAN is typically 20 to 30% too narrow, by our tests."], "values": {"gap_slope_with_pressure_meV_per_GPa": 39.3, "gap_slope_with_log_volume_eV": -6.34, "least_direct_gap_slope_with_log_volume_eV": -6.34, "hydrostatic_bulk_modulus_GPa": 161}, "structure": {"cell": {"a": 5.525, "b": 6.355, "c": 5.062}, "sites": [["Mg", "4a", 0.0829, 0.1343, 0], ["Al", "4a", 0.0867, 0.6143, 0.0067], ["O", "4a", 0.067, 0.1382, 0.6016], ["N", "4a", 0.0975, 0.6105, 0.6374]], "relaxed_in": "r²SCAN", "starting_structure": "a calculated one from the Open Quantum Materials Database"}, "ground_state": {"method": "r²SCAN", "program": "dft", "energy_above_hull_meV_per_atom": 85, "band_gap_eV": 3.57, "magnetic_order": "none"}, "notes_on_the_results": {"notes": ["With 2% less and more volume (steps of 0.02 in ln V), and the shape and atoms relaxed, the pressure changes by +3.35 and −3.10 GPa, which is a bulk modulus of 161 GPa. Each 1% of volume changes a by 0.30%, b by 0.35% and c by 0.36%.", "The r²SCAN gap changes by +128 meV when squeezed and by −126 meV when stretched, so dE/d ln V is −6.34 eV and dE/dP is 39.3 meV per GPa.", "The gap stays direct, so the least direct gap has nearly the same slope."]}, "run_times": {"this_property": ["r²SCAN relaxation in a fixed cell, 6 runs (16 atoms, 240 k-points): from 13 s (2 steps) to 30 s (4 steps) on 16 vCPUs (AMD EPYC), summing to 2.1 min.", "r²SCAN single point with band energies, 3 runs (16 atoms): from 14 s (48 k-points, bands at 42 k-points) to 18 s (54 k-points, bands at 57 k-points) on 4 vCPUs (AMD EPYC), summing to 48 s.", "Together these used 36 vCPU-minutes."]}}